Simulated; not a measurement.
{"formula": "RuRhIn2", "space_group": "P4/mmm", "property": "relaxed structure and formation energy", "method": {"name": "r²SCAN", "program": "dft", "known_error": "On alloys and other crystals with few anions or none in our tests, it missed measured formation enthalpies by 0.05 eV per atom and volumes by 1.5% on average. Its competing phases and elements may have used any of our builds. Put on one zero, their energies agreed within 0.13 meV per atom in nine of ten, but about one magnetic run in fifty ended in another state."}, "notes": ["A learned potential took the relaxation's first steps, and DFT finished it. No distortion of lower symmetry was looked for, except any that an order of spins or orbitals brings, so the crystal may be unstable against one.", "The hull is built from a list of measured and predicted phases of these elements, in the same method. Most of those were relaxed by a learned potential and then loosely by DFT, which in a few left the potential's cell as it was.", "In our tests the cohesive energies of 22 transition metals missed by 0.4 eV per atom on average, and a compound carries its elements' errors in proportion.", "The states at the Fermi level are averaged over about 0.1 eV.", "The formation energy is relative to hcp Ru, fcc Rh and tetragonal In."], "caution": "Some of these results are doubtful; see the notes after them.", "structure": {"cell": {"a": 4.508, "c": 3.227}, "sites": [["Ru", "1a", 0, 0, 0], ["Rh", "1c", 0.5, 0.5, 0], ["In", "2e", 0, 0.5, 0.5]], "relaxed_in": "r²SCAN", "before_relaxation": {"source": "a calculated one from the Alexandria database", "space_group": "P4/mmm", "cell": {"a": 4.549, "c": 3.26}, "sites": [["Ru", "1a", 0, 0, 0], ["Rh", "1c", 0.5, 0.5, 0], ["In", "2e", 0, 0.5, 0.5]]}}, "values": {"formation_energy_eV_per_atom": -0.291, "energy_above_hull_meV_per_atom": 56, "cohesive_energy_eV_per_atom": 4.42, "band_gap_eV": 0.0, "states_at_fermi_level_per_eV_per_atom": 0.38, "unenhanced_sommerfeld_coefficient_mJ_per_K2_per_mol_of_atoms": 0.89, "density_g_per_cm3": 10.98, "volume_Å3_per_atom": 16.39, "magnetic_order": "none", "dimensions_of_bonding": 3, "is_polar": false, "nearest_neighbours_Å": {"Rh–In": 2.77, "Ru–In": 2.77}, "neighbours": {"Ru": "8 In at 2.77 Å, 4 Rh at 3.19 Å and 2 Ru at 3.23 Å", "Rh": "8 In at 2.77 Å, 4 Ru at 3.19 Å and 2 Rh at 3.23 Å", "In": "4 Ru at 2.77 Å, 4 Rh at 2.77 Å and 6 In (4 at 3.19 and 2 at 3.23 Å)"}, "lowest_mixture_of_other_formulas": [{"formula": "Rh5In6", "space_group": "P-3m1", "share_of_atoms": 0.55, "formation_energy_eV_per_atom": -0.512, "structure_is_from": "our own calculations"}, {"formula": "RuIn3", "space_group": "P4_2/mnm", "share_of_atoms": 0.267, "formation_energy_eV_per_atom": -0.243, "structure_is_from": "the Materials Project"}, {"formula": "Ru", "share_of_atoms": 0.183}], "energy_above_that_mixture_meV_per_atom": 56}, "notes_on_the_results": {"notes": ["Another structure of this formula, one built by analogy with a form of RuRhAl₂, in space group Fm-3m, lies 3 meV per atom above the crystal, which counts as a tie, and has nearly the same volume.", "No lower state came from starting with parallel or opposed spins."]}, "run_times": {"relaxation_and_ground_state": ["The learned potential PET-MAD, first guess at the structure, which DFT may not use (4 atoms): 21 s on 4 vCPUs (AMD EPYC).", "r²SCAN single point, 10 runs: from 8 s (4 atoms, 448 k-points, light settings) to 35 s (8 atoms, 224 k-points, spin-polarised, light settings) on 4 vCPUs (Intel Xeon), summing to 2.8 min.", "r²SCAN relaxation (4 atoms, 512 k-points, 4 steps): 14 s on 4 vCPUs (Intel Xeon).", "r²SCAN relaxation (4 atoms, 3,146 k-points, 4 steps): 14 s on 16 vCPUs (Intel Xeon).", "r²SCAN single point with band energies (4 atoms, 648 k-points, bands at 312 k-points): 17 s on 4 vCPUs (Intel Xeon).", "Together these used 18 vCPU-minutes."]}}